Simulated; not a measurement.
{"title": "Ligand's removal by a reducing agent's fragment, on bare Mo(110): first BF₃ dissociates at its bond to F; and in this step the two parts join again and leave", "sort": "ligand's removal by a reducing agent's fragment", "process": "Steps of this sort occur in the reducing step of a metal's deposition. These molecules and this surface are one of many combinations that were calculated for comparison, and need not be a working process.", "equation": "F* + BF₂* → BF₃", "notation": "A star marks what is bound to the surface.", "surface": "bare Mo(110), carrying the product of BF₃ → BF₂* + F*. Its B atom is bonded to two Mo of the face's own", "molecules": ["BF₃, boron trifluoride"], "series": [{"series": "on several surfaces: first BF₃ dissociates at its bond to F; and in this step the two parts join again and leave", "what_changes": "the surface", "here": "bare Mo(110)"}], "method": {"slab": "The slab was cut from the bulk crystal, with 4 atomic layers. The lowest 2 are held at the bulk's places. The cell has r²SCAN+rVV10's own lattice constants. For this record DFT relaxed all but the 32 held atoms of the slab's 68 (Mo₆₄BF₃), in a periodic cell of 10.89 by 10.89 Å at 109° (1.12 nm²) that is 22.5 Å high.", "dft": "Plane-wave PAW DFT in our DFT code, with a cutoff of 570 eV (around which the plane waves fade out), a 3×3 mesh of k-points centred on Γ, Gaussian smearing of 0.2 eV and a dipole correction. Each gas is one molecule in a box, at the same cutoff. Structures were converged on r²SCAN+rVV10's own forces, to 0.03 eV/Å unless a doubt says otherwise, by our optimiser, in which a learned potential only chooses the next point. Each energy is then a single point with a search for lower electronic states, magnetic ones included. The values in rev-vdW-DF2 and RPBE are such single points on r²SCAN+rVV10's structures, and not those methods' own minima or saddles. RPBE has no dispersion term, so can put a state that dispersion binds, as it does a large adsorbed molecule, far too high.", "search": "Paths were searched with the potential PET-MAD (PET-MAD-S 1.6, learned from r²SCAN without spin), with D3(BJ) added. From 1 choice of reacting atoms it relaxed 189 poses with the bonds half made, tried to climb from 1 of them to saddles, and drove the bonds from 20 other starts, and found 21 paths, repeats included. A second learned potential made 115 further searches for saddles. The path that is given began as the second potential's proposal. 3 of the lowest paths were then tried in DFT. The record gives one that runs downhill from the gas if there is one, and otherwise the lowest, preferring those without side reactions. Each saddle has a negative curvature in DFT, and was followed down on both sides. A lower path, or another reaction altogether, may exist.", "zero_point_terms": "They are harmonic, from the vibrations of 9 atoms at and around the reacting bonds, with all the others held. Each is for r²SCAN+rVV10's own states, and needn't suit a method whose value is between others.", "warnings": "The optimiser's points go through the program's interface for dynamics, which can warn of a trajectory's energy whenever the search jumps to an unrelated structure. A real change of electronic state at a given structure shows against its single point, and is then listed as a doubt."}, "known_errors": ["This sort of step hasn't been checked against measurements. Where 17 of our saddles' energies from the gas were set against experiments, mostly for small molecules on silicon and metals, r²SCAN+rVV10 was off by 0.38 eV on average (70% of their mean size), and too low in 16. On the same structures the error was 0.30 eV (55%) in rev-vdW-DF2, 0.28 eV (51%) in RPBE.", "In 97 random steps of this kind, searched with one potential, a second search with twice the tries found a path more than 0.1 eV lower, or one with no barrier, in 16, where barriers averaged 0.9 eV. Three slower ones hadn't ended, and neither search can find a mechanism that wasn't among its routes.", "On our structures, mostly of non-metals, VASP's single points repeated 133 of r²SCAN+rVV10's barriers to 0.008 eV on average (1% of their mean size), and 159 reaction energies to 0.012 eV (1%). A finer k-mesh moved such values by under 0.01 eV on average (under 1%), and by 0.17 eV at most.", "Energies are electronic ones, extrapolated to no smearing, with no zero-point, thermal or entropy terms and no spin–orbit coupling. They hold for this slab and coverage, and the slab's size wasn't varied for this case."], "doubts": ["Some of these results are doubtful; see the notes after them."], "reacting_bonds": {"site_and_mechanism": "from neighbouring sites", "bonds_to_form": ["B65–F66"], "bonds_free_to_break_or_stay": ["B65–Mo49", "B65–Mo52", "F66–Mo60", "F66–Mo61", "F66–Mo64", "F68–Mo49"]}, "outcome": "One saddle was found on the path. The path's largest rise is from the path's end to the products apart.", "values": [{"quantity": "barrier", "definition": "The energy of the saddle less that of the surface before the step.", "eV": {"r²SCAN+rVV10": 0.35, "rev-vdW-DF2": 0.32, "RPBE": 0.37}, "agreement": "The slab's 2 methods with dispersion span 0.03 eV, or 9% of r²SCAN+rVV10's value.", "zero_point_term_to_add_eV": {"r²SCAN+rVV10": 0.0}}, {"quantity": "reverse barrier", "definition": "The energy of the saddle less that of the path's end.", "eV": {"r²SCAN+rVV10": 0.39, "rev-vdW-DF2": 0.37, "RPBE": 0.39}, "agreement": "The slab's 2 methods with dispersion span 0.02 eV, or 5% of r²SCAN+rVV10's value.", "zero_point_term_to_add_eV": {"r²SCAN+rVV10": -0.04}}, {"quantity": "largest rise", "definition": "Each method's own largest rise from one state to a later one, between the reactants and the products, among the states that it calculated. In r²SCAN+rVV10 it's from the path's end to the products apart.", "eV": {"r²SCAN+rVV10": 0.89, "rev-vdW-DF2": 0.64, "RPBE": 0.37}, "agreement": "The slab's 2 methods with dispersion span 0.25 eV, or 28% of r²SCAN+rVV10's value.", "zero_point_term_to_add_eV": {"r²SCAN+rVV10": 0.02}}, {"quantity": "reaction energy", "definition": "The energy of the products apart less that of the surface before the step. It's negative where the step releases energy. The surface after was relaxed from this path's end, and may not be in its lowest form.", "eV": {"r²SCAN+rVV10": 0.85, "rev-vdW-DF2": 0.59, "RPBE": -0.1}, "agreement": "The slab's 2 methods with dispersion agree on the sign, and span 0.26 eV, or 31% of r²SCAN+rVV10's value. RPBE, without dispersion, has the opposite sign to r²SCAN+rVV10.", "zero_point_term_to_add_eV": {"r²SCAN+rVV10": 0.06}}, {"quantity": "reaction energy before anything leaves", "definition": "The energy of the path's end less that of the surface before the step.", "eV": {"r²SCAN+rVV10": -0.04, "rev-vdW-DF2": -0.05, "RPBE": -0.02}, "agreement": "The slab's 2 methods with dispersion agree on the sign, and span 0.01 eV.", "zero_point_term_to_add_eV": {"r²SCAN+rVV10": 0.04}}, {"quantity": "desorption energy of what leaves", "definition": "The energy of the products apart less that of the path's end. It includes the surface's relaxation afterwards, and no barrier to it was searched for.", "eV": {"r²SCAN+rVV10": 0.89, "rev-vdW-DF2": 0.64, "RPBE": -0.08}, "agreement": "The slab's 2 methods with dispersion agree on the sign, and span 0.25 eV, or 28% of r²SCAN+rVV10's value. RPBE, without dispersion, has the opposite sign to r²SCAN+rVV10.", "zero_point_term_to_add_eV": {"r²SCAN+rVV10": 0.02}}], "rate_constants": {"about": "log₁₀ of rates in s⁻¹ over one saddle at one site, by harmonic transition-state theory. Each takes its method's energies, and r²SCAN+rVV10's quantum vibrations of the atoms that the zero-point terms cover, with those under 50 cm⁻¹ raised to that. The spread is that of the methods with dispersion. It isn't the whole error, since tunnelling, other paths, anharmonic motion and the other atoms' entropy are left out. None is given where a barrier is too low for the theory, or from a molecule that the method binds by under 3kT. They haven't been checked against measurements, and aren't rates of growth or etching.", "tables": [{"of": "From the surface before the step over the saddle. The products lie above this saddle, so the whole step can be far slower.", "rates": [{"celsius": 100, "log10_per_second": {"r²SCAN+rVV10": 7.3, "rev-vdW-DF2": 7.8, "RPBE": 7.1}, "spread_in_decades": 0.5}, {"celsius": 200, "log10_per_second": {"r²SCAN+rVV10": 8.3, "rev-vdW-DF2": 8.7, "RPBE": 8.2}, "spread_in_decades": 0.4}, {"celsius": 300, "log10_per_second": {"r²SCAN+rVV10": 9.0, "rev-vdW-DF2": 9.3, "RPBE": 8.9}, "spread_in_decades": 0.3}, {"celsius": 400, "log10_per_second": {"r²SCAN+rVV10": 9.4, "rev-vdW-DF2": 9.7, "RPBE": 9.3}, "spread_in_decades": 0.3}]}, {"of": "Backwards from the path's end over the saddle. The molecule can desorb instead, so this doesn't rank gases by how readily they react.", "rates": [{"celsius": 100, "log10_per_second": {"r²SCAN+rVV10": 8.1, "rev-vdW-DF2": 8.4, "RPBE": null}, "spread_in_decades": 0.3}, {"celsius": 200, "log10_per_second": {"r²SCAN+rVV10": 9.2, "rev-vdW-DF2": 9.4, "RPBE": null}, "spread_in_decades": 0.2}, {"celsius": 300, "log10_per_second": {"r²SCAN+rVV10": 9.9, "rev-vdW-DF2": 10.1, "RPBE": null}, "spread_in_decades": 0.2}, {"celsius": 400, "log10_per_second": {"r²SCAN+rVV10": 10.4, "rev-vdW-DF2": 10.5, "RPBE": null}, "spread_in_decades": 0.1}]}]}, "notes": ["A separate search over sites and conformers found no product of this equation alone that lies more than 0.05 eV below this path's."], "states": {"about": "All of these are r²SCAN+rVV10's, unless a key names another method. An atom's number is its place in the cell, and a bonded neighbour is any atom within about 1.3 times the sum of the covalent radii, which at a saddle can be a mere contact. Energies count from the surface before the step, with any arriving gas far away. An imaginary wavenumber is from DFT's curvature along a direction that the optimiser's model gave, so its size is a lower limit. Stiff vibrations are the harmonic ones above 1300 cm⁻¹, of the atoms around the reacting bonds alone. Where a molecule has no bound empty level, its LUMO is a state of its box. A d band's centre is taken from 10 eV below the Fermi level to 5 eV above. The dipole is the whole cell's, and is positive where its positive end is on top.", "in_order": [{"state": "the surface before the step", "is": "a minimum", "energy_eV": 0.0, "lengths_Å": {"B65–F66": 3.3, "B65–Mo49": 2.55, "B65–Mo52": 2.27, "F66–Mo60": 2.31, "F66–Mo61": 2.28, "F66–Mo64": 2.13, "F68–Mo49": 2.38}, "bonded_neighbours_Å": {"Mo49": "F68 2.38, 10 Mo at 2.67 to 3.17", "Mo52": "B65 2.27, 10 Mo at 2.63 to 3.16", "Mo60": "F66 2.31, 10 Mo at 2.65 to 3.14", "Mo61": "F66 2.28, 10 Mo at 2.63 to 3.16", "Mo64": "F66 2.13, 10 Mo at 2.63 to 3.17", "B65": "F67 1.33, F68 1.39, Mo52 2.27", "F66": "Mo64 2.13, Mo61 2.28, Mo60 2.31", "F68": "B65 1.39, Mo49 2.38"}, "bader_charges_e": {"Mo49": 0.18, "Mo52": 0.13, "Mo60": 0.12, "Mo61": 0.15, "Mo64": 0.26, "B65": 1.21, "F66": -0.74, "F68": -0.87}, "work_function_eV": 4.93, "d_band_centres_from_the_fermi_level_eV": {"Mo49": -0.43, "Mo52": -0.42, "Mo60": -0.4, "Mo61": -0.41, "Mo64": -0.39}, "dipole_e_Å": -0.06}, {"state": "the path's start", "is": "a minimum", "energy_eV": 0.0, "lengths_Å": {"B65–F66": 3.3, "B65–Mo49": 2.55, "B65–Mo52": 2.27, "F66–Mo60": 2.31, "F66–Mo61": 2.29, "F66–Mo64": 2.13, "F68–Mo49": 2.38}}, {"state": "the saddle", "is": "a saddle", "energy_eV": 0.35, "lengths_Å": {"B65–F66": 1.84, "B65–Mo49": 2.59, "B65–Mo52": 2.46, "F66–Mo60": 3.31, "F66–Mo61": 2.33, "F66–Mo64": 2.17, "F68–Mo49": 2.29}, "angles_deg": {"Mo49–B65–F66": 90, "Mo52–B65–F66": 115, "Mo60–F66–B65": 139, "Mo61–F66–B65": 115, "Mo64–F66–B65": 83}, "imaginary_wavenumber_per_cm": 288, "bonded_neighbours_Å": {"Mo49": "F68 2.29, 10 Mo at 2.63 to 3.23", "Mo52": "B65 2.46, 10 Mo at 2.63 to 3.17", "Mo60": "10 Mo at 2.59 to 3.14", "Mo61": "F66 2.33, 10 Mo at 2.65 to 3.20", "Mo64": "F66 2.17, 10 Mo at 2.63 to 3.23", "B65": "F67 1.33, F68 1.41, F66 1.84, Mo52 2.46", "F66": "B65 1.84, Mo64 2.17, Mo61 2.33", "F68": "B65 1.41, Mo49 2.29"}, "bader_charges_e": {"Mo49": 0.19, "Mo52": 0.12, "Mo60": -0.04, "Mo61": 0.14, "Mo64": 0.25, "B65": 1.42, "F66": -0.76, "F68": -0.86}, "work_function_eV": 5.0, "dipole_e_Å": -0.1}, {"state": "the path's end", "is": "a minimum", "energy_eV": -0.04, "lengths_Å": {"B65–F66": 1.41, "B65–Mo49": 2.57, "B65–Mo52": 2.47, "F66–Mo60": 3.83, "F66–Mo61": 3.52, "F66–Mo64": 2.34, "F68–Mo49": 2.33}, "bonded_neighbours_Å": {"Mo49": "F68 2.33, 10 Mo at 2.70 to 3.17", "Mo52": "F67 2.41, B65 2.47, 10 Mo at 2.66 to 3.16", "Mo60": "10 Mo at 2.64 to 3.15", "Mo61": "10 Mo at 2.62 to 3.15", "Mo64": "F66 2.34, 10 Mo at 2.70 to 3.17", "B65": "F67 1.39, F66 1.41, F68 1.41, Mo52 2.47", "F66": "B65 1.41, Mo64 2.34", "F68": "B65 1.41, Mo49 2.33"}, "bader_charges_e": {"Mo49": 0.19, "Mo52": 0.19, "Mo60": -0.06, "Mo61": -0.02, "Mo64": 0.19, "B65": 1.72, "F66": -0.85, "F68": -0.85}, "work_function_eV": 4.84, "dipole_e_Å": 0.01, "other_bonds_since_the_reactants": "Mo52–F67 formed"}, {"state": "the surface after the step", "is": "a minimum", "bonded_neighbours_Å": {"Mo49": "10 Mo at 2.65 to 3.14", "Mo52": "10 Mo at 2.65 to 3.14", "Mo60": "10 Mo at 2.65 to 3.14", "Mo61": "10 Mo at 2.65 to 3.14", "Mo64": "10 Mo at 2.65 to 3.14"}, "bader_charges_e": {"Mo49": -0.07, "Mo52": -0.07, "Mo60": -0.07, "Mo61": -0.07, "Mo64": -0.07}, "work_function_eV": 4.74, "dipole_e_Å": 0.08}, {"state": "the leaving gas", "is": "a molecule of BF₃", "lengths_Å": {"B65–F66": 1.31}, "stiff_vibrations_per_cm": [1461, 1462], "bonded_neighbours_Å": {"B65": "F68 1.31, F67 1.31, F66 1.31", "F66": "B65 1.31", "F68": "B65 1.31"}, "bader_charges_e": {"B65": 2.51, "F66": -0.84, "F68": -0.84}, "homo_lumo_gap_eV": {"r²SCAN+rVV10": 10.2}}]}, "structures": {"about": "Positions in Å of the reacting groups and the atoms that hold them, with the vacuum along +z. The slab is periodic in its plane, so two bonded atoms may be printed a cell apart. The minima and saddles are r²SCAN+rVV10's.", "the path's start": "Mo49 3.64 5.14 12.63; Mo52 4.50 2.60 12.65; Mo60 -0.94 2.59 12.63; Mo61 0.84 5.17 12.60; Mo64 1.87 2.51 12.61; B65 3.90 3.57 14.62; F66 0.64 3.44 14.08; F67 4.30 2.91 15.70; F68 3.27 4.76 14.95", "the saddle": "Mo49 3.69 5.19 12.60; Mo52 4.48 2.59 12.64; Mo60 -0.95 2.54 12.55; Mo61 0.85 5.12 12.64; Mo64 1.85 2.54 12.64; B65 3.33 3.57 14.58; F66 1.51 3.76 14.40; F67 3.43 2.81 15.66; F68 3.52 4.94 14.86", "the path's end": "Mo49 3.63 5.15 12.66; Mo52 4.55 2.56 12.61; Mo60 -0.92 2.57 12.58; Mo61 0.86 5.17 12.56; Mo64 1.80 2.56 12.65; B65 3.31 3.44 14.55; F66 2.08 2.88 14.95; F67 4.38 2.68 15.02; F68 3.41 4.78 14.95"}, "notes_on_the_results": {"doubts": ["At the path's end the leaving molecule's central atom is still bonded to the metal. Its release may have a saddle of its own, which wasn't sought, so the largest rise may be too low."]}, "run_times": ["search for the lowest product with the learned potential PET-MAD and D3(BJ), 2 runs (68 atoms): 60 to 261 s each on 16 vCPUs (AMD EPYC, Intel Xeon).", "first guesses at the step's saddles with the learned potential PET-MAD and D3(BJ), 2 runs (68 atoms): 252 to 284 s each on 16 vCPUs (AMD EPYC).", "relaxations with a learned potential, and not DFT, 2 runs (64 to 68 atoms): 4 to 41 s each on one shared H100.", "checks of the proposed structures with the learned potential PET-MAD and D3(BJ), 3 runs (68 atoms): 16 to 115 s each on 8 vCPUs (AMD EPYC, Intel Xeon).", "r²SCAN+rVV10 relaxation in our DFT code, with the learned potential PET-MAD choosing the steps, 9 runs (64 to 68 atoms): 103 to 648 s each on 16 vCPUs (AMD EPYC).", "r²SCAN+rVV10 single point in our DFT code, with a search for lower electronic states, 12 runs (64 to 68 atoms): 511 to 1,241 s each on 16 vCPUs (AMD EPYC, Intel Xeon).", "r²SCAN+rVV10 relaxation of a molecule in our DFT code, with the learned potential PET-MAD choosing the steps, 2 runs (4 atoms): 18 to 33 s each on 8 vCPUs (AMD EPYC, Intel Xeon).", "r²SCAN+rVV10 single point of a molecule in our DFT code, with a search for lower electronic states, 2 runs (4 atoms): 16 to 36 s each on 8 vCPUs (AMD EPYC, Intel Xeon).", "search for the step's paths with the learned potential PET-MAD and D3(BJ) (68 atoms): 1,579 s on 16 vCPUs (Intel Xeon).", "searches for saddles and their ends with a learned potential, and not DFT, 3 runs (68 atoms): 1 to 33 s each on one shared H100.", "turning groups about their bonds, with no energies: 1 s on 4 vCPUs (AMD EPYC).", "r²SCAN+rVV10 search for saddles and their ends in our DFT code, with the learned potential PET-MAD choosing the steps (68 atoms): 2,357 s on 16 vCPUs (AMD EPYC).", "rev-vdW-DF2 single point of a molecule in our DFT code, with a search for lower electronic states (4 atoms): 48 s on 8 vCPUs (Intel Xeon).", "RPBE single point of a molecule in our DFT code, with a search for lower electronic states (4 atoms): 7 s on 8 vCPUs (AMD EPYC).", "rev-vdW-DF2 single point in our DFT code, with a search for lower electronic states (68 atoms): 306 s on 16 vCPUs (AMD EPYC).", "RPBE single point in our DFT code, with a search for lower electronic states (68 atoms): 256 s on 16 vCPUs (AMD EPYC).", "rev-vdW-DF2 single points on 3 structures in our DFT code, with a search for lower electronic states (68 atoms): 1,014 s on 16 vCPUs (AMD EPYC).", "RPBE single points on 3 structures in our DFT code, with a search for lower electronic states (68 atoms): 1,141 s on 16 vCPUs (Intel Xeon).", "r²SCAN+rVV10 force constants by finite differences in our DFT code, 4 runs (64 to 68 atoms): 721 to 5,860 s each on 16 vCPUs (AMD EPYC, Intel Xeon).", "r²SCAN+rVV10 force constants by finite differences in our DFT code (4 atoms): 57 s on 8 vCPUs (AMD EPYC)."]}